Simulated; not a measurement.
{"formula": "BiIrO4", "space_group": "C2/c", "property": "electric field gradients and quadrupole couplings", "method": {"name": "r²SCAN", "program": "dft", "known_error": "These runs use the DFT code's usual PAW data, as the ground state did."}, "notes": ["Spin–orbit coupling is left out, which can move the gradients at and beside Bi and Ir. In our tests it moved some heavy elements' by next to nothing, and Bi's in Bi₂Se₃ by over half.", "The gradient at Ir depends on how its open d shell is filled, which spin–orbit coupling, left out here, can change. In our tests on four salts of Fe with nearly degenerate d orbitals, the splittings were mostly 1.6 to 3 times too large.", "The remaining notes are on the crystal's structure and ground state.", "Without a U, r²SCAN can turn an insulating oxide or halide with moments into a metal.", "The magnetic orders were compared without spin–orbit coupling, which is strong on Ir, and can change which is lowest.", "r²SCAN can give a metal moments that are too large, or that the real one lacks, and can choose the wrong order."], "caution": "Some of these results are doubtful; see the notes after them.", "values": {"sites": {"Bi": {"Vzz_1e21_V_per_m2": -41.9, "asymmetry": 0.46, "Vzz_axis": "along b", "isotope": "209Bi", "quadrupole_coupling_size_MHz": 428, "highest_NQR_line_MHz": 70.1}, "Ir": {"Vzz_1e21_V_per_m2": 16.8, "asymmetry": 0.58, "isotope": "191Ir", "quadrupole_coupling_size_MHz": 331, "highest_NQR_line_MHz": 174}, "O1": {"Vzz_1e21_V_per_m2": -7.29, "asymmetry": 0.87, "isotope": "17O", "quadrupole_coupling_size_MHz": 4.51, "highest_NQR_line_MHz": 1.22}, "O2": {"Vzz_1e21_V_per_m2": 8.73, "asymmetry": 0.34, "isotope": "17O", "quadrupole_coupling_size_MHz": 5.41, "highest_NQR_line_MHz": 1.59}}}, "structure": {"cell": {"a": 11.894, "b": 4.845, "c": 5.355, "beta": 106.62}, "sites": [["Bi", "4e", 0, 0.2502, 0.25], ["Ir", "4c", 0.25, 0.25, 0], ["O", "8f", 0.0962, 0.4065, 0.9656], ["O", "8f", 0.1874, 0.05, 0.6735]], "relaxed_in": "r²SCAN", "starting_structure": "a calculated one from the Open Quantum Materials Database"}, "ground_state": {"method": "r²SCAN", "program": "dft", "energy_above_hull_meV_per_atom": 7, "magnetic_order": "antiferromagnetic"}, "notes_on_the_results": {"notes": ["The gradients are for atoms at rest. Vzz is the tensor's principal value of largest size. A coupling is the size of eQVzz/h, for the isotope's tabulated quadrupole moment Q (Stone, IAEA, INDC(NDS)-0833, 2021, and for Bi arXiv:2503.19488). A site's number counts its element's sites in the structure's order.", "By Löwdin's projections in the DFT code, Bi's p orbital along the axis of Vzz holds 0.65 electrons, and the two across it 0.52 each on average. These counts move charge from anions to cations, so they compare only between sites with like neighbours, and to about 0.03 electron. In our tests an imbalance of under 0.2 electron followed the gradient poorly.", "The gradient at Ir is less sure than the known error says.", "At Ir, O1 and O2, a coarser mesh of k-points may change the gradient by up to a quarter, or by 0.04 × 10²¹ V/m² where it is small.", "The gradients are those of the magnetic state, whose order, uneven filling of the orbitals or slight distortion can give a site a gradient or an asymmetry that the structure's symmetry forbids. Where it makes a site's atoms differ, the largest is given. Vzz runs from −7.29 to −6.97 at O1. An NQR line leaves out the hyperfine field of that order, which would split it.", "Where the asymmetry is near 1, Vzz's sign and axis say little.", "The remaining notes are on the crystal's structure and ground state.", "We don't give the band gap with spin–orbit coupling, which is in doubt."]}, "run_times": {"this_property": ["r²SCAN single point with electric field gradients (24 atoms, 756 k-points, spin-polarised): 5.4 min on 16 vCPUs (Intel Xeon).", "r²SCAN single point with electric field gradients on a coarser k-mesh as a check (24 atoms, 320 k-points, spin-polarised): 2.2 min on 16 vCPUs (Intel Xeon).", "r²SCAN single point (24 atoms, 320 k-points, spin-polarised): 87 s on 16 vCPUs (AMD EPYC).", "Together these used 2.4 vCPU-hours."]}}